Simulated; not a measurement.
{"formula": "InGaAl2S6", "space_group": "C2/c", "property": "electric field gradients and quadrupole couplings", "method": {"name": "r²SCAN", "program": "dft", "known_error": "In our tests on 74 crystals, 83 quadrupole couplings of various elements lay typically 10% from the measured ones, and within 25% four times in five, though small ones can be far off."}, "notes": ["The gradients are for atoms at rest. Vzz is the tensor's principal value of largest size. A coupling is the size of eQVzz/h, for the isotope's tabulated quadrupole moment Q (Stone, IAEA, INDC(NDS)-0833, 2021). A site's number counts its element's sites in the structure's order.", "Spin–orbit coupling is left out, which can move the gradients at and beside In. In our tests it moved some heavy elements' by next to nothing, and Bi's in Bi₂Se₃ by over half.", "The remaining notes are on the crystal's structure and ground state.", "The gap in r²SCAN is typically 20 to 30% too narrow, by our tests."], "structure": {"cell": {"a": 13.056, "b": 11.873, "c": 6.667, "beta": 116.07}, "sites": [["In", "4e", 0, 0.2271, 0.25], ["Ga", "4e", 0, 0.8191, 0.25], ["Al", "8f", 0.2023, 0.428, 0.2238], ["S", "8f", 0.104, 0.0941, 0.593], ["S", "8f", 0.1336, 0.2528, 0.0793], ["S", "8f", 0.1445, 0.4275, 0.4915]], "relaxed_in": "r²SCAN", "starting_structure": "a calculated one from the Alexandria database"}, "values": {"sites": {"In": {"Vzz_1e21_V_per_m2": -17.3, "asymmetry": 0.42, "isotope": "115In", "quadrupole_coupling_size_MHz": 323, "highest_NQR_line_MHz": 53.1}, "Ga": {"Vzz_1e21_V_per_m2": 5.96, "asymmetry": 0.43, "isotope": "69Ga", "quadrupole_coupling_size_MHz": 24.6, "highest_NQR_line_MHz": 12.7}, "Al": {"Vzz_1e21_V_per_m2": -1.94, "asymmetry": 0.76, "Vzz_axis": "at 22° to its shortest bond (to S)", "isotope": "27Al", "quadrupole_coupling_size_MHz": 6.89, "highest_NQR_line_MHz": 1.9}, "S1": {"Vzz_1e21_V_per_m2": -11.0, "asymmetry": 0.37, "isotope": "33S", "quadrupole_coupling_size_MHz": 18.4, "highest_NQR_line_MHz": 9.41}, "S2": {"Vzz_1e21_V_per_m2": -9.74, "asymmetry": 0.24, "isotope": "33S", "quadrupole_coupling_size_MHz": 16.3, "highest_NQR_line_MHz": 8.25}, "S3": {"Vzz_1e21_V_per_m2": -9.9, "asymmetry": 0.37, "isotope": "33S", "quadrupole_coupling_size_MHz": 16.6, "highest_NQR_line_MHz": 8.5}}}, "ground_state": {"method": "r²SCAN", "program": "dft", "energy_above_hull_meV_per_atom": 101, "magnetic_order": "none"}, "notes_on_the_results": {"notes": ["By Löwdin's projections, Al's p orbital along the axis of Vzz holds 0.55 electrons, and the two across it 0.51 each on average. These counts move charge from anions to cations, so they compare only between sites with like neighbours, and to about 0.03 electron. In our tests an imbalance of under 0.2 electron followed the gradient poorly."]}, "run_times": {"this_property": ["r²SCAN single point with electric field gradients (20 atoms, 90 k-points): 8 s on 16 vCPUs (AMD EPYC).", "r²SCAN single point (20 atoms, 90 k-points): 11 s on 16 vCPUs (AMD EPYC).", "Together these used 5.1 vCPU-minutes."]}}